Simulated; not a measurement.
{"formula": "CeRhGe", "space_group": "Pnma", "property": "altermagnetism and spin splitting", "method": {"name": "r²SCAN", "program": "dft", "known_error": "Its classing of a given order agreed with a second analysis for all 137 antiferromagnets in our tests, so it is as sure as the calculated order and structure."}, "notes": ["The remaining notes are on the crystal's structure and ground state.", "A real form can lie above another if it is made at high pressure or temperature. DFT can also misrank two forms, as r²SCAN puts rutile above anatase, and hcp Co above bcc.", "r²SCAN leaves the 4f electron of trivalent Ce at the Fermi level, which can make an insulator a metal. A partly filled 4f shell has several states in r²SCAN, and a calculation can end in one that is up to 0.1 eV per atom above the lowest.", "r²SCAN can give a metal moments that are too large, or that the real one lacks, and can choose the wrong order."], "caution": "Some of these results are doubtful; see the notes after them.", "structure": {"cell": {"a": 7.481, "b": 4.453, "c": 7.023}, "sites": [["Ce", "4c", 0.0147, 0.25, 0.1724], ["Rh", "4c", 0.3657, 0.25, 0.9318], ["Ge", "4c", 0.1982, 0.25, 0.6122]], "relaxed_in": "r²SCAN", "starting_structure": "a measured one from the Crystallography Open Database"}, "values": {"is_altermagnet": false, "largest_spin_moment_within_a_sphere_μB": 0.79, "best_other_order_less_best_altermagnet_meV_per_magnetic_atom": -1.0}, "ground_state": {"method": "r²SCAN", "program": "dft", "energy_above_hull_meV_per_atom": 25, "magnetic_order": "antiferromagnetic", "kind_of_order_is_decided_in_this_method": false}, "notes_on_the_results": {"notes": ["In the calculated order, spins are opposed in all of the Ce–Ce pairs at 3.30 Å and in all at 3.90 Å. The real crystal's pattern can be another.", "It isn't an altermagnet, since an inversion takes one spin's atoms to the other's, which makes the two spins' bands the same at every k-point. Of the orders that were searched, the best altermagnet lies within 4 meV per Ce of it, which is too close to rank. That compares the best order of each sort on the structure and k-points of the search's rougher runs, and so leaves out what each gains by relaxing.", "The remaining notes are on the crystal's structure and ground state.", "Started from a learned potential's guess instead, DFT relaxes the crystal into another form, with space group Pnma and 19.77 Å³ per atom, which is 3 meV per atom lower.", "The crystal lies 25 meV per atom above another structure of this formula, one from Alexandria in space group Pmmn."]}}